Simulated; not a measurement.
{"formula": "Rb3Mg2SnBr9", "space_group": "P-3m1", "property": "orbital make-up of the electronic states", "method": {"name": "r²SCAN+rVV10, with Löwdin's projections of the states", "program": "our DFT code", "known_error": "In our tests on 61 crystals, our DFT code and VASP agreed within 0.05 eV on a centre and 1 point on a share nine times in ten, but another choice of orbitals often changes a share by 10 to 60% of itself, and typically moves a centre by 0.1 eV, or by 0.3 for an early metal's d and 0.7 for a metal's p."}, "notes": ["Our DFT code projects the states on free atoms' orbitals, made orthogonal by Löwdin's method, and our own script averages over energy, so counts and shares are approximate.", "A shell's centre is the mean energy of the middle 80% of its filled states, over all its element's atoms, and its marks are the means around their 10% and 90% points. Its count includes its share of the bonds, so a formally empty shell has one too.", "Energies are from the valence-band top, and states are counted down to −17 eV. A shell may have gaps between its marks, so its centre is a mean and needn't be a level. Weight in a distant band can pull a mark far out, and the centre too.", "The shares of the highest filled and the lowest empty state are means over any states that are degenerate with them. Those within 0.3 eV can differ, since a flatter band nearby can outweigh that state.", "These states are calculated without spin–orbit coupling, which would split Br 4p, Rb 4p and Sn 5p.", "The remaining notes are on the crystal's structure and ground state.", "The gap of a halide in r²SCAN+rVV10 is typically 25 to 35% too narrow, by our tests."], "caution": "Some of these results are doubtful; see the notes after them.", "values": {"filled_shells": {"Rb 4p": {"electrons_per_atom": 6.0, "centre_eV": -10.38, "lower_mark_eV": -10.4, "upper_mark_eV": -10.3}, "Sn 5s": {"electrons_per_atom": 1.9, "centre_eV": -4.75, "lower_mark_eV": -8.1, "upper_mark_eV": -0.1}, "Sn 5p": {"electrons_per_atom": 1.5, "centre_eV": null, "lower_mark_eV": null, "upper_mark_eV": -2.5}, "Br 4p": {"electrons_per_atom": 5.7, "centre_eV": -2.26, "lower_mark_eV": -3.9, "upper_mark_eV": -1.2}}, "shares_within_0.3_eV_of_the_valence_band_top_percent": {"Br 4p": 63, "Sn 5s": 32, "the rest": 5}, "shares_within_0.3_eV_of_the_conduction_band_bottom_percent": {"Sn 5p": 48, "Br 4p": 5, "the rest": 47}, "shares_of_the_highest_filled_state_percent": {"Br 4p": 64, "Sn 5s": 33, "the rest": 3}, "shares_of_the_lowest_empty_state_percent": {"Sn 5p": 48, "Br 4p": 2, "the rest": 50}}, "structure": {"cell": {"a": 7.687, "c": 9.498}, "sites": [["Rb", "1a", 0, 0, 0], ["Rb", "2d", "1/3", "2/3", 0.3289], ["Mg", "2d", "1/3", "2/3", 0.8453], ["Sn", "1b", 0, 0, 0.5], ["Br", "3e", 0.5, 0, 0], ["Br", "6i", 0.1737, 0.8263, 0.6805]], "relaxed_in": "r²SCAN+rVV10", "starting_structure": "a calculated one from the Alexandria database"}, "ground_state": {"method": "r²SCAN+rVV10", "program": "our DFT code", "energy_above_hull_meV_per_atom": 44, "magnetic_order": "none"}, "notes_on_the_results": {"notes": ["Part of Sn 5p lies far down, among the s bands, which pull its lower mark down to −14.5 eV, and can pull its centre too, which comes out at −5.29 eV, so neither is given as a value.", "The highest energy at which Rb 4p holds most of the states is −10.29 eV, and the next band begins 3.20 eV above that.", "The rest of the states lies in shells that aren't named, such as most elements' outer s, or in no orbital, as between the atoms. At the conduction-band bottom it is so large that the named shells are a poor description. Most metals' empty p shells aren't projected on, so their neighbours' counts and shares take in part of that weight."]}, "run_times": {"this_property": ["Our DFT code, r²SCAN+rVV10 single point with density of states (15 atoms, 48 k-points, 486-point k-mesh for the density of states): 35 s on 16 vCPUs (Intel Xeon)."]}}